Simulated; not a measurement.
{"formula": "Sr12Al14O33", "space_group": "I-4", "property": "dielectric response", "method": {"name": "r²SCAN perturbation theory, at 0 K", "program": "dft", "known_error": "In our tests against measurements, in r²SCAN, electronic permittivities of main-group and closed-shell compounds were typically 4% too high (65 crystals)."}, "notes": ["The indices and the reflectance, at normal incidence, hold well below the gap and above the vibrations, and the polarisability is by Clausius and Mossotti's relation. A single permittivity is a mean over directions, and the single index and the reflectance follow from the mean electronic permittivity. The principal indices are listed lowest first, and the birefringence is their spread.", "Tensors have x along a and y in the plane of a and b, and a Born tensor is that of the atom at its site's listed position, with a row for each direction of the field. An element's sites are numbered in the structure's order.", "The listed frequencies are harmonic, at Γ and transverse, with each degenerate set given once, and a negative one is imaginary. Stability away from Γ wasn't calculated.", "The remaining notes are on the crystal's structure and ground state.", "The gap in r²SCAN is typically 20 to 30% too narrow, by our tests."], "caution": "Some of these results are doubtful; see the notes after them.", "structure": {"cell": {"a": 12.345, "c": 12.265}, "sites": [["Sr", "4e", 0, 0, 0.3147], ["Sr", "4f", 0, 0.5, 0.5199], ["Sr", "8g", 0.1054, 0.2427, 0.1176], ["Sr", "8g", 0.1392, 0.7598, 0.6214], ["Al", "2a", 0, 0, 0], ["Al", "2c", 0, 0.5, 0.25], ["Al", "8g", 0.0127, 0.766, 0.8553], ["Al", "8g", 0.0187, 0.7299, 0.3889], ["Al", "8g", 0.1269, 0.2514, 0.6236], ["O", "2b", 0, 0, 0.5], ["O", "8g", 0.0366, 0.2044, 0.7231], ["O", "8g", 0.0415, 0.2977, 0.5182], ["O", "8g", 0.0412, 0.8902, 0.9193], ["O", "8g", 0.0513, 0.598, 0.34], ["O", "8g", 0.0701, 0.3182, 0.9314], ["O", "8g", 0.0631, 0.1957, 0.3035], ["O", "8g", 0.1439, 0.7114, 0.8285], ["O", "8g", 0.1511, 0.7805, 0.4169]], "relaxed_in": "r²SCAN", "starting_structure": "a calculated one from the Materials Project"}, "values": {"static_permittivity": null, "electronic_permittivity": 2.7, "ionic_permittivity": null, "refractive_index": 1.64, "principal_refractive_indices": [1.638, 1.638, 1.65], "birefringence": 0.012, "reflectance_below_the_gap": 0.059, "electronic_polarisability_Å3_per_formula_unit": 80.6, "static_permittivity_tensor": null, "electronic_permittivity_tensor": [[2.68, 0, 0], [0, 2.68, 0], [0, 0, 2.72]], "born_charges_e": [{"site": "Sr1", "mean": 2.26, "tensor": [[2.15, 0.14, 0], [0.11, 2.13, 0], [0, 0, 2.49]]}, {"site": "Sr2", "mean": 2.33, "tensor": [[2.33, 0.3, 0], [0.31, 2.74, 0], [0, 0, 1.91]]}, {"site": "Sr3", "mean": 2.34, "tensor": [[1.92, 0.05, 0], [0.06, 2.63, -0.3], [-0.01, -0.31, 2.47]]}, {"site": "Sr4", "mean": 2.33, "tensor": [[1.91, -0.07, 0.03], [-0.05, 2.51, 0.16], [0.04, 0.14, 2.57]]}, {"site": "Al1", "mean": 2.56, "tensor": [[2.52, 0.01, 0], [-0.01, 2.52, 0], [0, 0, 2.64]]}, {"site": "Al2", "mean": 2.49, "tensor": [[2.34, -0.04, 0], [0.04, 2.34, 0], [0, 0, 2.81]]}, {"site": "Al3", "mean": 2.44, "tensor": [[2.42, 0.16, -0.16], [0.15, 2.35, -0.12], [-0.07, -0.18, 2.55]]}, {"site": "Al4", "mean": 2.46, "tensor": [[2.38, -0.15, 0.15], [-0.18, 2.67, 0.05], [0.09, 0.03, 2.34]]}, {"site": "Al5", "mean": 2.5, "tensor": [[2.74, 0.14, 0.08], [0.11, 2.5, 0.16], [0.12, 0.14, 2.25]]}, {"site": "O1", "mean": -2.2, "tensor": [[-1.72, -0.01, 0], [0.01, -1.72, 0], [0, 0, -3.16]]}, {"site": "O2", "mean": -1.85, "tensor": [[-1.79, -0.12, 0.34], [-0.13, -1.55, -0.09], [0.29, -0.12, -2.21]]}, {"site": "O3", "mean": -1.87, "tensor": [[-1.76, 0.09, -0.41], [0.1, -1.81, 0.08], [-0.39, 0.07, -2.06]]}, {"site": "O4", "mean": -1.88, "tensor": [[-1.68, 0.03, 0.2], [0.02, -2.15, -0.48], [0.15, -0.48, -1.81]]}, {"site": "O5", "mean": -1.86, "tensor": [[-1.61, -0.09, -0.11], [-0.1, -2.16, -0.34], [-0.09, -0.41, -1.8]]}, {"site": "O6", "mean": -1.95, "tensor": [[-2.01, -0.2, -0.17], [-0.22, -1.93, -0.17], [-0.18, -0.2, -1.89]]}, {"site": "O7", "mean": -1.93, "tensor": [[-1.84, 0.18, 0.3], [0.2, -1.91, 0.11], [0.28, 0.1, -2.05]]}, {"site": "O8", "mean": -1.86, "tensor": [[-2.17, 0.37, -0.13], [0.43, -1.78, 0.16], [-0.17, 0.19, -1.62]]}, {"site": "O9", "mean": -1.88, "tensor": [[-2.19, -0.21, 0.13], [-0.26, -1.92, 0.02], [0.17, 0.04, -1.52]]}], "infrared_active_frequencies_cm-1": [-35, 32, 60, 89, 95, 107, 111, 115, 119, 119, 122, 125, 130, 132, 139, 149, 164, 165, 175, 180, 195, 195, 201, 202, 211, 214, 225, 233, 244, 245, 249, 253, 254, 260, 272, 288, 291, 299, 309, 311, 318, 318, 328, 330, 348, 355, 366, 380, 387, 392, 399, 400, 405, 411, 413, 414, 418, 436, 445, 486, 486, 518, 544, 544, 557, 567, 578, 580, 599, 600, 612, 616, 784, 786, 794, 797, 809, 812, 819, 836, 839, 847, 871, 878, 881, 900, 905, 908], "permittivity_that_each_adds": null, "other_optical_frequencies_cm-1": [67, 102, 108, 113, 129, 134, 146, 164, 180, 199, 211, 223, 230, 242, 248, 269, 283, 286, 307, 317, 337, 358, 375, 396, 401, 410, 417, 484, 498, 511, 549, 606, 619, 780, 802, 807, 828, 857, 875, 877, 916], "highest_polar_longitudinal_frequency_cm-1": 914}, "ground_state": {"method": "r²SCAN", "program": "dft", "energy_above_hull_meV_per_atom": 18, "magnetic_order": "none"}, "notes_on_the_results": {"notes": ["The static permittivity is too unsure to count as a result. A vibration at Γ is imaginary, at 35i cm⁻¹, so in r²SCAN the crystal would distort, unless zero-point motion or heat holds it. The ions' response holds only at a minimum. From the electrons and the real vibrations alone, the static permittivity would be 7.17 in the plane of a and b and 7.22 along c, with a mean of 7.19. That leaves out a polar vibration that came out imaginary or at zero, so a real crystal's value may be far higher for a field along that vibration's dipole.", "The lowest optical vibration's kinetic energy is 61% O and 38% Sr, and the highest one's 83% O and 17% Al.", "By site, the lowest vibration's kinetic energy is 51% O1 and 30% Sr4."]}, "run_times": {"this_property": ["r²SCAN DFPT Γ-point phonons, permittivity and Born charges with their ground state (59 atoms, 3×3×3 k-mesh, further k-points of its own for the field's response): 15 s on one H100 GPU."]}}